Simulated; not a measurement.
{"material": "monolayer antimonene on Cu(100)", "family": "contacts to monolayer semiconductors", "design": {"channel": "antimonene", "contact": "Cu", "face": "(100)"}, "system": "monolayer antimonene on Cu(100)", "channel": "antimonene", "contact": "Cu", "contact_structure": "fcc", "contact_face": "(100)", "method": "One unstrained sheet on a slab of the contact, relaxed in r²SCAN+rVV10 by our DFT code, with 0.1 eV of Gaussian smearing, from a structure that the learned potential PET-MAD had chosen and relaxed. The free sheet's HSE06 band edges, with spin–orbit shifts from r²SCAN in VASP, are placed by the electrostatic potential at the sheet's innermost atoms. The values are the cells' weighted mean.", "check_against_measurements": {"summary": "Against published spectra of 18 monolayers on clean conductors (such as those of Bruix et al.), hole barriers were 0.20 eV off (root mean square, and 0.64 at worst), and the change from one channel to another 0.13 eV off, while three monolayer transistors' electron barriers (Xing et al. and Liu et al.) were 0.16 to 0.63 eV under the calculated ones. The change from one contact to another is much less sure: in those spectra it was 0.23 eV off, no better than predicting no change (0.20), and in devices, mostly of thicker flakes that were calculated as one sheet, it was 0.34 eV off against 0.42, a gain that rests on one laboratory's series, with only 5 of 14 large calculated changes measured at half their size or more. One more measured contact gave no result, as its relaxation didn't settle. A later comparison, with one spectrum each of MoSSe, WSSe, PtTe₂, phosphorene, arsenene and PbI₂ (such as that of Sakano et al.), was worse: their hole barriers were 0.38 eV off (0.73 for phosphorene), and a change of channel 0.41 eV, against 0.73 for predicting none. Beyond those, only the dichalcogenides of Mo and W, PtSe₂, InSe and GaSe were compared. The other properties, the metallic compounds and most of the other contacts weren't.", "properties": {"electron barrier": {"bar": "missed, with an error of 0.23 eV in a change of contact in spectra, against 0.20 for predicting no change, though it met the bar in devices and, over all the spectra, for a change of channel", "least_change_taken_as_resolved": "0.45 eV"}, "hole barrier": {"bar": "missed, with an error of 0.23 eV in a change of contact in spectra, against 0.20 for predicting no change, though it met the bar in devices and, over all the spectra, for a change of channel", "least_change_taken_as_resolved": "0.45 eV"}}, "failed": {"a barrier's change between two contacts, against spectra": "an error in a change of 0.23 eV, against a bar of 0.40 and 0.20 for predicting no change, though it beat that against devices"}}, "limits": "This is an ideal, clean and static contact to an undoped sheet, unlike a metal that is evaporated straight onto one. The free sheet's edges are moved rigidly, which leaves out the contact's screening of the gap and the mixing of their states. Barriers read from transistors can be far lower. Only pure Fe, Co and Ni have spin, and no charge density wave is looked for, though a contact's free top layer can relax into one. The sheet can shift one thin slab's work function by up to about 0.3 eV.", "caution": "Some of these results are doubtful; see the notes after them.", "definitions": "The electron barrier is the sheet's conduction edge less the Fermi level, and the hole barrier the Fermi level less its valence edge. The spacing is between the two facing planes of atoms. The work of separation parts the two without letting either relax.", "free_sheet": {"structure": "buckled honeycomb", "lattice_A": [4.071, 4.071], "ionisation_energy_eV": 4.9, "electron_affinity_eV": 3.431}, "values": {"electron_barrier_eV": 0.759, "hole_barrier_eV": 0.71, "work_function_of_slab_underside_eV": 4.675, "vacuum_level_change_on_adding_sheet_eV": -0.403, "rigid_work_of_separation_J_per_m2": 1.274, "spacing_between_outer_planes_A": 2.321}, "cells": [{"contact_thickness": "5 planes", "contact_strains": [0.0002, -0.01], "area_A2": 100.45, "weight": 0.5, "values": {"electron_barrier_eV": 0.762, "hole_barrier_eV": 0.707, "work_function_of_slab_underside_eV": 4.665, "vacuum_level_change_on_adding_sheet_eV": -0.396, "rigid_work_of_separation_J_per_m2": 1.267, "spacing_between_outer_planes_A": 2.333}, "largest_force_eV_per_A": 0.018, "structure_from_learned_potential": {"cell_A": [[0.0, 7.051, 0.0], [-14.247, -3.525, 0.0], [0.0, 0.0, 25.204]], "symbols": ["Sb", "Sb", "Sb", "Sb", "Sb", "Sb", "Sb", "Sb", "Sb", "Sb", "Sb", "Sb", "Sb", "Sb", "Cu", "Cu", "Cu", "Cu", "Cu", "Cu", "Cu", "Cu", "Cu", "Cu", "Cu", "Cu", "Cu", "Cu", "Cu", "Cu", "Cu", "Cu", "Cu", "Cu", "Cu", "Cu", "Cu", "Cu", "Cu", "Cu", "Cu", "Cu", "Cu", "Cu", "Cu", "Cu", "Cu", "Cu", "Cu", "Cu", "Cu", "Cu", "Cu", "Cu", "Cu", "Cu", "Cu", "Cu", "Cu", "Cu", "Cu", "Cu", "Cu", "Cu", "Cu", "Cu", "Cu", "Cu", "Cu", "Cu", "Cu", "Cu", "Cu", "Cu", "Cu", "Cu", "Cu", "Cu", "Cu", "Cu", "Cu", "Cu", "Cu", "Cu", "Cu", "Cu", "Cu", "Cu", "Cu", "Cu", "Cu", "Cu", "Cu", "Cu"], "positions_A": [[-16.04, 3.652, 16.312], [-14.063, 4.736, 18.194], [-12.038, 3.657, 16.387], [-10.03, 4.779, 18.192], [-14.008, 7.146, 16.645], [-11.945, 8.406, 18.202], [-7.937, 3.645, 16.548], [-5.913, 4.87, 18.204], [-9.916, 7.167, 16.561], [-7.825, 8.312, 18.19], [-3.843, 3.623, 16.641], [-1.804, 4.916, 18.199], [-5.81, 7.178, 16.399], [-3.783, 8.261, 18.189], [0.005, -0.005, 14.177], [0.009, 3.53, 14.144], [-1.781, 1.787, 14.16], [-3.566, -0.004, 14.174], [-1.781, 5.285, 14.16], [-3.572, 3.53, 14.144], [-5.351, 1.767, 14.171], [-7.136, -0.004, 14.141], [-8.894, -1.764, 14.166], [-5.34, 5.295, 14.164], [-7.124, 3.523, 14.138], [-8.913, 1.761, 14.163], [-10.683, -0.002, 14.139], [-12.459, -1.756, 14.17], [-10.672, 3.521, 14.143], [-12.468, 1.768, 14.162], [-12.466, 3.525, 12.374], [-12.466, 0.0, 12.374], [0.0, 1.763, 12.374], [-1.781, 0.0, 12.374], [0.0, 5.288, 12.374], [-1.781, 3.525, 12.374], [-3.562, 1.763, 12.374], [-5.343, 0.0, 12.374], [-7.124, -1.763, 12.374], [-3.562, 5.288, 12.374], [-5.343, 3.525, 12.374], [-7.124, 1.763, 12.374], [-8.904, 0.0, 12.374], [-10.685, -1.763, 12.374], [-8.904, 3.525, 12.374], [-10.685, 1.763, 12.374], [-10.685, 3.525, 10.566], [-10.685, 0.0, 10.566], [-12.466, -1.763, 10.566], [-14.247, 3.525, 10.566], [-12.466, 1.763, 10.566], [-14.247, 0.0, 10.566], [-1.781, 1.763, 10.566], [-3.562, 0.0, 10.566], [-5.343, 5.288, 10.566], [-1.781, 5.288, 10.566], [-3.562, 3.525, 10.566], [-5.343, 1.763, 10.566], [-7.124, 0.0, 10.566], [-8.904, -1.763, 10.566], [-7.124, 3.525, 10.566], [-8.904, 1.763, 10.566], [-8.904, 3.525, 8.75], [-8.904, 0.0, 8.75], [-10.685, -1.763, 8.75], [-12.466, 3.525, 8.75], [-10.685, 1.763, 8.75], [-12.466, 0.0, 8.75], [-14.247, -1.763, 8.75], [-1.781, 0.0, 8.75], [-3.562, 5.288, 8.75], [-14.247, 1.763, 8.75], [-1.781, 3.525, 8.75], [-3.562, 1.763, 8.75], [-5.343, 0.0, 8.75], [-7.124, 5.288, 8.75], [-5.343, 3.525, 8.75], [-7.124, 1.763, 8.75], [-7.124, 3.525, 7.0], [-7.124, 0.0, 7.0], [-8.904, -1.763, 7.0], [-10.685, 3.525, 7.0], [-8.904, 1.763, 7.0], [-10.685, 0.0, 7.0], [-12.466, -1.763, 7.0], [0.0, 0.0, 7.0], [-1.781, 5.288, 7.0], [-12.466, 1.763, 7.0], [0.0, 3.525, 7.0], [-1.781, 1.763, 7.0], [-3.562, 0.0, 7.0], [-5.343, 5.288, 7.0], [-3.562, 3.525, 7.0], [-5.343, 1.763, 7.0]]}, "structure_after_dft": {"cell_A": [[0.0, 7.051, 0.0], [-14.247, -3.525, 0.0], [0.0, 0.0, 25.204]], "symbols": ["Sb", "Sb", "Sb", "Sb", "Sb", "Sb", "Sb", "Sb", "Sb", "Sb", "Sb", "Sb", "Sb", "Sb", "Cu", "Cu", "Cu", "Cu", "Cu", "Cu", "Cu", "Cu", "Cu", "Cu", "Cu", "Cu", "Cu", "Cu", "Cu", "Cu", "Cu", "Cu", "Cu", "Cu", "Cu", "Cu", "Cu", "Cu", "Cu", "Cu", "Cu", "Cu", "Cu", "Cu", "Cu", "Cu", "Cu", "Cu", "Cu", "Cu", "Cu", "Cu", "Cu", "Cu", "Cu", "Cu", "Cu", "Cu", "Cu", "Cu", "Cu", "Cu", "Cu", "Cu", "Cu", "Cu", "Cu", "Cu", "Cu", "Cu", "Cu", "Cu", "Cu", "Cu", "Cu", "Cu", "Cu", "Cu", "Cu", "Cu", "Cu", "Cu", "Cu", "Cu", "Cu", "Cu", "Cu", "Cu", "Cu", "Cu", "Cu", "Cu", "Cu", "Cu"], "positions_A": [[-16.049, 3.577, 16.302], [-14.063, 4.66, 18.151], [-12.049, 3.577, 16.367], [-10.035, 4.707, 18.143], [-14.019, 7.077, 16.65], [-11.951, 8.337, 18.166], [-7.945, 3.57, 16.537], [-5.916, 4.805, 18.164], [-9.922, 7.092, 16.552], [-7.828, 8.24, 18.142], [-3.844, 3.554, 16.645], [-1.809, 4.849, 18.179], [-5.812, 7.102, 16.38], [-3.789, 8.187, 18.149], [0.006, -0.001, 14.168], [0.006, 3.526, 14.146], [-1.782, 1.781, 14.16], [-3.569, -0.0, 14.164], [-1.78, 5.285, 14.166], [-3.567, 3.525, 14.146], [-5.356, 1.769, 14.17], [-7.142, 0.0, 14.127], [-8.891, -1.758, 14.18], [-5.337, 5.296, 14.176], [-7.117, 3.525, 14.131], [-8.918, 1.77, 14.18], [-10.69, -0.0, 14.132], [-12.455, -1.755, 14.169], [-10.668, 3.525, 14.13], [-12.47, 1.77, 14.174], [-12.466, 3.525, 12.372], [-12.466, 0.0, 12.372], [0.0, 1.763, 12.372], [-1.781, 0.0, 12.372], [0.0, 5.288, 12.372], [-1.781, 3.525, 12.372], [-3.562, 1.763, 12.372], [-5.343, 0.0, 12.372], [-7.124, -1.763, 12.372], [-3.562, 5.288, 12.372], [-5.343, 3.525, 12.372], [-7.124, 1.763, 12.372], [-8.904, 0.0, 12.372], [-10.685, -1.763, 12.372], [-8.904, 3.525, 12.372], [-10.685, 1.763, 12.372], [-10.685, 3.525, 10.563], [-10.685, 0.0, 10.563], [-12.466, -1.763, 10.563], [-14.247, 3.525, 10.563], [-12.466, 1.763, 10.563], [-14.247, 0.0, 10.563], [-1.781, 1.763, 10.563], [-3.562, 0.0, 10.563], [-5.343, 5.288, 10.563], [-1.781, 5.288, 10.563], [-3.562, 3.525, 10.563], [-5.343, 1.763, 10.563], [-7.124, 0.0, 10.563], [-8.904, -1.763, 10.563], [-7.124, 3.525, 10.563], [-8.904, 1.763, 10.563], [-8.904, 3.525, 8.759], [-8.904, 0.0, 8.759], [-10.685, -1.763, 8.759], [-12.466, 3.525, 8.759], [-10.685, 1.763, 8.759], [-12.466, 0.0, 8.759], [-14.247, -1.763, 8.759], [-1.781, 0.0, 8.759], [-3.562, 5.288, 8.759], [-14.247, 1.763, 8.759], [-1.781, 3.525, 8.759], [-3.562, 1.763, 8.759], [-5.343, 0.0, 8.759], [-7.124, 5.288, 8.759], [-5.343, 3.525, 8.759], [-7.124, 1.763, 8.759], [-7.124, 3.525, 7.012], [-7.124, 0.0, 7.012], [-8.904, -1.763, 7.012], [-10.685, 3.525, 7.012], [-8.904, 1.763, 7.012], [-10.685, 0.0, 7.012], [-12.466, -1.763, 7.012], [0.0, 0.0, 7.012], [-1.781, 5.288, 7.012], [-12.466, 1.763, 7.012], [0.0, 3.525, 7.012], [-1.781, 1.763, 7.012], [-3.562, 0.0, 7.012], [-5.343, 5.288, 7.012], [-3.562, 3.525, 7.012], [-5.343, 1.763, 7.012]]}}, {"contact_thickness": "6 planes", "contact_strains": [0.0002, -0.01], "area_A2": 100.45, "weight": 0.5, "values": {"electron_barrier_eV": 0.756, "hole_barrier_eV": 0.714, "work_function_of_slab_underside_eV": 4.684, "vacuum_level_change_on_adding_sheet_eV": -0.41, "rigid_work_of_separation_J_per_m2": 1.281, "spacing_between_outer_planes_A": 2.309}, "largest_force_eV_per_A": 0.022, "structure_from_learned_potential": {"cell_A": [[0.0, 7.051, 0.0], [-14.247, -3.525, 0.0], [0.0, 0.0, 27.013]], "symbols": ["Sb", "Sb", "Sb", "Sb", "Sb", "Sb", "Sb", "Sb", "Sb", "Sb", "Sb", "Sb", "Sb", "Sb", "Cu", "Cu", "Cu", "Cu", "Cu", "Cu", "Cu", "Cu", "Cu", "Cu", "Cu", "Cu", "Cu", "Cu", "Cu", "Cu", "Cu", "Cu", "Cu", "Cu", "Cu", "Cu", "Cu", "Cu", "Cu", "Cu", "Cu", "Cu", "Cu", "Cu", "Cu", "Cu", "Cu", "Cu", "Cu", "Cu", "Cu", "Cu", "Cu", "Cu", "Cu", "Cu", "Cu", "Cu", "Cu", "Cu", "Cu", "Cu", "Cu", "Cu", "Cu", "Cu", "Cu", "Cu", "Cu", "Cu", "Cu", "Cu", "Cu", "Cu", "Cu", "Cu", "Cu", "Cu", "Cu", "Cu", "Cu", "Cu", "Cu", "Cu", "Cu", "Cu", "Cu", "Cu", "Cu", "Cu", "Cu", "Cu", "Cu", "Cu", "Cu", "Cu", "Cu", "Cu", "Cu", "Cu", "Cu", "Cu", "Cu", "Cu", "Cu", "Cu", "Cu", "Cu", "Cu", "Cu"], "positions_A": [[-16.04, 3.657, 18.12], [-14.063, 4.741, 20.003], [-12.038, 3.662, 18.196], [-10.031, 4.784, 20.001], [-14.008, 7.151, 18.453], [-11.945, 8.412, 20.011], [-7.937, 3.651, 18.357], [-5.912, 4.876, 20.013], [-9.915, 7.172, 18.37], [-7.824, 8.318, 19.999], [-3.842, 3.628, 18.45], [-1.804, 4.921, 20.008], [-5.81, 7.183, 18.208], [-3.782, 8.266, 19.998], [0.005, -0.004, 15.984], [0.009, 3.531, 15.951], [-1.781, 1.788, 15.967], [-3.566, -0.003, 15.981], [-1.781, 5.285, 15.967], [-3.572, 3.53, 15.951], [-5.351, 1.767, 15.978], [-7.136, -0.004, 15.949], [-8.894, -1.764, 15.973], [-5.34, 5.296, 15.97], [-7.124, 3.523, 15.945], [-8.913, 1.761, 15.97], [-10.683, -0.002, 15.947], [-12.459, -1.756, 15.977], [-10.671, 3.521, 15.951], [-12.468, 1.769, 15.969], [-12.466, 3.525, 14.178], [-12.466, 0.0, 14.178], [0.0, 1.763, 14.178], [-1.781, 0.0, 14.178], [0.0, 5.288, 14.178], [-1.781, 3.525, 14.178], [-3.562, 1.763, 14.178], [-5.343, 0.0, 14.178], [-7.124, -1.763, 14.178], [-3.562, 5.288, 14.178], [-5.343, 3.525, 14.178], [-7.124, 1.763, 14.178], [-8.904, 0.0, 14.178], [-10.685, -1.763, 14.178], [-8.904, 3.525, 14.178], [-10.685, 1.763, 14.178], [-10.685, 3.525, 12.372], [-10.685, 0.0, 12.372], [-12.466, -1.763, 12.372], [-14.247, 3.525, 12.372], [-12.466, 1.763, 12.372], [-14.247, 0.0, 12.372], [-1.781, 1.763, 12.372], [-3.562, 0.0, 12.372], [-5.343, 5.288, 12.372], [-1.781, 5.288, 12.372], [-3.562, 3.525, 12.372], [-5.343, 1.763, 12.372], [-7.124, 0.0, 12.372], [-8.904, -1.763, 12.372], [-7.124, 3.525, 12.372], [-8.904, 1.763, 12.372], [-8.904, 3.525, 10.567], [-8.904, 0.0, 10.567], [-10.685, -1.763, 10.567], [-12.466, 3.525, 10.567], [-10.685, 1.763, 10.567], [-12.466, 0.0, 10.567], [-14.247, -1.763, 10.567], [-1.781, 0.0, 10.567], [-3.562, 5.288, 10.567], [-14.247, 1.763, 10.567], [-1.781, 3.525, 10.567], [-3.562, 1.763, 10.567], [-5.343, 0.0, 10.567], [-7.124, 5.288, 10.567], [-5.343, 3.525, 10.567], [-7.124, 1.763, 10.567], [-7.124, 3.525, 8.751], [-7.124, 0.0, 8.751], [-8.904, -1.763, 8.751], [-10.685, 3.525, 8.751], [-8.904, 1.763, 8.751], [-10.685, 0.0, 8.751], [-12.466, -1.763, 8.751], [0.0, 0.0, 8.751], [-1.781, 5.288, 8.751], [-12.466, 1.763, 8.751], [0.0, 3.525, 8.751], [-1.781, 1.763, 8.751], [-3.562, 0.0, 8.751], [-5.343, 5.288, 8.751], [-3.562, 3.525, 8.751], [-5.343, 1.763, 8.751], [-5.343, 3.525, 7.0], [-5.343, 0.0, 7.0], [-7.124, 5.288, 7.0], [-8.904, 3.525, 7.0], [-7.124, 1.763, 7.0], [-8.904, 0.0, 7.0], [-10.685, -1.763, 7.0], [-12.466, 3.525, 7.0], [-14.247, 1.763, 7.0], [-10.685, 1.763, 7.0], [-12.466, 0.0, 7.0], [-14.247, -1.763, 7.0], [-1.781, 0.0, 7.0], [-3.562, 5.288, 7.0], [-1.781, 3.525, 7.0], [-3.562, 1.763, 7.0]]}, "structure_after_dft": {"cell_A": [[0.0, 7.051, 0.0], [-14.247, -3.525, 0.0], [0.0, 0.0, 27.013]], "symbols": ["Sb", "Sb", "Sb", "Sb", "Sb", "Sb", "Sb", "Sb", "Sb", "Sb", "Sb", "Sb", "Sb", "Sb", "Cu", "Cu", "Cu", "Cu", "Cu", "Cu", "Cu", "Cu", "Cu", "Cu", "Cu", "Cu", "Cu", "Cu", "Cu", "Cu", "Cu", "Cu", "Cu", "Cu", "Cu", "Cu", "Cu", "Cu", "Cu", "Cu", "Cu", "Cu", "Cu", "Cu", "Cu", "Cu", "Cu", "Cu", "Cu", "Cu", "Cu", "Cu", "Cu", "Cu", "Cu", "Cu", "Cu", "Cu", "Cu", "Cu", "Cu", "Cu", "Cu", "Cu", "Cu", "Cu", "Cu", "Cu", "Cu", "Cu", "Cu", "Cu", "Cu", "Cu", "Cu", "Cu", "Cu", "Cu", "Cu", "Cu", "Cu", "Cu", "Cu", "Cu", "Cu", "Cu", "Cu", "Cu", "Cu", "Cu", "Cu", "Cu", "Cu", "Cu", "Cu", "Cu", "Cu", "Cu", "Cu", "Cu", "Cu", "Cu", "Cu", "Cu", "Cu", "Cu", "Cu", "Cu", "Cu", "Cu"], "positions_A": [[-16.047, 3.576, 18.075], [-14.072, 4.646, 19.946], [-12.072, 3.574, 18.135], [-10.055, 4.694, 19.923], [-14.016, 7.067, 18.447], [-11.945, 8.338, 19.95], [-7.956, 3.564, 18.324], [-5.921, 4.802, 19.948], [-9.911, 7.088, 18.34], [-7.808, 8.229, 19.923], [-3.844, 3.543, 18.442], [-1.807, 4.848, 19.969], [-5.788, 7.099, 18.151], [-3.776, 8.173, 19.944], [0.01, -0.004, 15.98], [0.005, 3.527, 15.949], [-1.781, 1.787, 15.97], [-3.574, -0.004, 15.975], [-1.781, 5.284, 15.974], [-3.568, 3.528, 15.948], [-5.357, 1.775, 15.981], [-7.145, -0.003, 15.928], [-8.889, -1.756, 15.991], [-5.338, 5.296, 15.986], [-7.118, 3.526, 15.93], [-8.92, 1.771, 15.993], [-10.688, -0.001, 15.932], [-12.452, -1.749, 15.978], [-10.664, 3.524, 15.931], [-12.473, 1.769, 15.985], [-12.466, 3.525, 14.174], [-12.466, 0.0, 14.174], [0.0, 1.763, 14.174], [-1.781, 0.0, 14.174], [0.0, 5.288, 14.174], [-1.781, 3.525, 14.174], [-3.562, 1.763, 14.174], [-5.343, 0.0, 14.174], [-7.124, -1.763, 14.174], [-3.562, 5.288, 14.174], [-5.343, 3.525, 14.174], [-7.124, 1.763, 14.174], [-8.904, 0.0, 14.174], [-10.685, -1.763, 14.174], [-8.904, 3.525, 14.174], [-10.685, 1.763, 14.174], [-10.685, 3.525, 12.371], [-10.685, 0.0, 12.371], [-12.466, -1.763, 12.371], [-14.247, 3.525, 12.371], [-12.466, 1.763, 12.371], [-14.247, 0.0, 12.371], [-1.781, 1.763, 12.371], [-3.562, 0.0, 12.371], [-5.343, 5.288, 12.371], [-1.781, 5.288, 12.371], [-3.562, 3.525, 12.371], [-5.343, 1.763, 12.371], [-7.124, 0.0, 12.371], [-8.904, -1.763, 12.371], [-7.124, 3.525, 12.371], [-8.904, 1.763, 12.371], [-8.904, 3.525, 10.57], [-8.904, 0.0, 10.57], [-10.685, -1.763, 10.57], [-12.466, 3.525, 10.57], [-10.685, 1.763, 10.57], [-12.466, 0.0, 10.57], [-14.247, -1.763, 10.57], [-1.781, 0.0, 10.57], [-3.562, 5.288, 10.57], [-14.247, 1.763, 10.57], [-1.781, 3.525, 10.57], [-3.562, 1.763, 10.57], [-5.343, 0.0, 10.57], [-7.124, 5.288, 10.57], [-5.343, 3.525, 10.57], [-7.124, 1.763, 10.57], [-7.124, 3.525, 8.77], [-7.124, 0.0, 8.77], [-8.904, -1.763, 8.77], [-10.685, 3.525, 8.77], [-8.904, 1.763, 8.77], [-10.685, 0.0, 8.77], [-12.466, -1.763, 8.77], [0.0, 0.0, 8.77], [-1.781, 5.288, 8.77], [-12.466, 1.763, 8.77], [0.0, 3.525, 8.77], [-1.781, 1.763, 8.77], [-3.562, 0.0, 8.77], [-5.343, 5.288, 8.77], [-3.562, 3.525, 8.77], [-5.343, 1.763, 8.77], [-5.343, 3.525, 7.021], [-5.343, 0.0, 7.021], [-7.124, 5.288, 7.021], [-8.904, 3.525, 7.021], [-7.124, 1.763, 7.021], [-8.904, 0.0, 7.021], [-10.685, -1.763, 7.021], [-12.466, 3.525, 7.021], [-14.247, 1.763, 7.021], [-10.685, 1.763, 7.021], [-12.466, 0.0, 7.021], [-14.247, -1.763, 7.021], [-1.781, 0.0, 7.021], [-3.562, 5.288, 7.021], [-1.781, 3.525, 7.021], [-3.562, 1.763, 7.021]]}}], "notes_on_the_results": {"notes": ["the sheet is chemically bound, by over 1 J/m², so mixed states may lie in its gap, and the barriers only say where the free sheet's edges would lie"]}, "run_times": ["starting structure from the learned potential PET-MAD, 2 runs (94 to 110 atoms): 44 to 49 s each on 16 vCPUs (AMD EPYC).", "r²SCAN+rVV10 relaxation in our DFT code (94 atoms): 1,771 s on 16 vCPUs (Intel Xeon).", "r²SCAN+rVV10 single point in our DFT code, 2 runs (94 to 110 atoms): 200 to 478 s each on 60 vCPUs (AMD EPYC).", "r²SCAN+rVV10 single points on the whole and its two parts in our DFT code (94 atoms): 550 s on 16 vCPUs (Intel Xeon).", "r²SCAN+rVV10 relaxation in our DFT code (110 atoms): 426 s on 60 vCPUs (AMD EPYC).", "r²SCAN+rVV10 single points on the whole and its two parts in our DFT code (110 atoms): 241 s on 60 vCPUs (AMD EPYC)."]}